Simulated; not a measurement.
{"formula": "YBi3V4O16", "space_group": "C222", "property": "dielectric response", "method": {"name": "r²SCAN perturbation theory, at 0 K", "program": "dft", "known_error": "In our tests of r²SCAN on salts of Pb or Bi, without spin–orbit coupling, the static permittivity was typically 17% from the measured one and up to 68% (12 crystals), and no electronic permittivity under 10 was compared with a measurement."}, "notes": ["The indices and the reflectance, at normal incidence, hold well below the gap and above the vibrations, and the polarisability is by Clausius and Mossotti's relation. A single permittivity is a mean over directions, and the single index and the reflectance follow from the mean electronic permittivity. The principal indices are listed lowest first, and the birefringence is their spread.", "Tensors have x along a and y in the plane of a and b, and a Born tensor is that of the atom at its site's listed position, with a row for each direction of the field. An element's sites are numbered in the structure's order.", "The listed frequencies are harmonic, at Γ and transverse, with each degenerate set given once. Stability away from Γ wasn't calculated.", "The static permittivity is for a cell that keeps its shape, so it leaves out any part from a piezoelectric strain.", "The remaining notes are on the crystal's structure and ground state.", "With spin–orbit coupling a gap in r²SCAN is usually too narrow, so it needn't be nearer the real one than the gap without."], "caution": "Some of these results are doubtful; see the notes after them.", "structure": {"cell": {"a": 6.401, "b": 10.256, "c": 10.285}, "sites": [["Y", "2a", 0, 0, 0], ["Bi", "2c", 0.5, 0, 0.5], ["Bi", "4k", 0.25, 0.25, 0.2472], ["V", "2b", 0, 0.5, 0], ["V", "2d", 0, 0, 0.5], ["V", "4k", 0.25, 0.25, 0.7556], ["O", "8l", 0.0811, 0.1574, 0.8463], ["O", "8l", 0.0814, 0.3408, 0.6635], ["O", "8l", 0.17, 0.0911, 0.4093], ["O", "8l", 0.174, 0.4106, 0.0893]], "relaxed_in": "r²SCAN", "starting_structure": "a guess, made by putting other elements into another crystal's structure, and relaxing or resizing it with learned potentials"}, "values": {"static_permittivity": 33.6, "electronic_permittivity": 4.99, "ionic_permittivity": 28.6, "refractive_index": 2.23, "principal_refractive_indices": [2.131, 2.133, 2.423], "birefringence": 0.292, "reflectance_below_the_gap": 0.145, "electronic_polarisability_Å3_per_formula_unit": 46.0, "static_permittivity_tensor": [[39.3, 0, 0], [0, 34.5, 0], [0, 0, 27.1]], "electronic_permittivity_tensor": [[5.87, 0, 0], [0, 4.55, 0], [0, 0, 4.54]], "born_charges_e": [{"site": "Y", "mean": 4.52, "tensor": [[4.73, 0, 0], [0, 4.31, 0], [0, 0, 4.53]]}, {"site": "Bi1", "mean": 5.61, "tensor": [[6.46, 0, 0], [0, 5.28, 0], [0, 0, 5.09]]}, {"site": "Bi2", "mean": 5.72, "tensor": [[6.39, -0.18, 0], [-0.12, 5.37, 0], [0, 0, 5.4]]}, {"site": "V1", "mean": 4.38, "tensor": [[5.36, 0, 0], [0, 3.79, 0], [0, 0, 3.99]]}, {"site": "V2", "mean": 4.06, "tensor": [[5.5, 0, 0], [0, 3.42, 0], [0, 0, 3.25]]}, {"site": "V3", "mean": 3.86, "tensor": [[5.11, -0.09, 0], [-0.37, 3.24, 0], [0, 0, 3.23]]}, {"site": "O1", "mean": -2.25, "tensor": [[-2.88, -1.05, 1.0], [-0.56, -1.87, 1.11], [0.7, 1.27, -2.01]]}, {"site": "O2", "mean": -2.38, "tensor": [[-2.93, 1.2, -1.25], [0.81, -2.17, 1.58], [-0.66, 1.37, -2.04]]}, {"site": "O3", "mean": -2.43, "tensor": [[-2.98, -1.22, 1.23], [-0.79, -2.19, 1.59], [0.78, 1.53, -2.13]]}, {"site": "O4", "mean": -2.37, "tensor": [[-2.48, 1.06, -1.05], [1.14, -2.27, 1.57], [-1.17, 1.62, -2.35]]}], "infrared_active_frequencies_cm-1": [53, 56, 63, 65, 78, 82, 85, 90, 100, 127, 129, 130, 137, 137, 146, 152, 156, 158, 166, 176, 184, 192, 197, 201, 209, 214, 221, 231, 232, 239, 286, 288, 295, 319, 320, 320, 363, 364, 401, 411, 421, 426, 458, 750, 753, 758, 760, 780, 780, 784, 791, 805, 809, 861, 882], "permittivity_that_each_adds": [0.05, 1.4, 1.85, 0.08, 0.0, 1.02, 4.24, 2.59, 4.6, 0.55, 0.15, 0.14, 6.0, 0.3, 0.08, 0.25, 0.06, 0.65, 0.13, 0.79, 0.37, 0.93, 0.01, 0.01, 0.03, 0.02, 0.08, 0.15, 0.07, 0.03, 0.0, 0.0, 0.0, 0.0, 0.0, 0.0, 0.0, 0.0, 0.0, 0.02, 0.0, 0.0, 0.0, 0.47, 0.58, 0.11, 0.14, 0.03, 0.5, 0.02, 0.08, 0.05, 0.01, 0.0, 0.0], "other_optical_frequencies_cm-1": [104, 171, 233, 258, 287, 324, 332, 365, 402, 429, 853, 868, 881, 886], "highest_polar_longitudinal_frequency_cm-1": 938}, "ground_state": {"method": "r²SCAN", "program": "dft", "energy_above_hull_meV_per_atom": 3, "magnetic_order": "none"}, "notes_on_the_results": {"notes": ["The k-mesh may be coarse for the vibrations. It wasn't refined further, since a small error in their forces would change the static permittivity by under 4%.", "Of the 28.6 that the ions add to the mean permittivity, 6.00 comes from the vibration at 137 cm⁻¹ (kinetic energy 58% O, 21% V and 17% Bi), 4.60 from that at 100 cm⁻¹ (49% Bi, 28% O and 19% V) and 4.24 from that at 85 cm⁻¹ (60% Bi, 18% O and 13% V). The lowest vibration that adds 0.1 or more is at 56 cm⁻¹ (90% Bi), and adds 1.40. The polar vibrations' mean frequency, weighted by what each adds and taken over inverse squares, is 98 cm⁻¹.", "The lowest optical vibration's kinetic energy is 91% Bi, and the highest one's 98% O.", "The remaining notes are on the crystal's structure and ground state.", "Without spin–orbit coupling, a wide gap in r²SCAN of an oxide of Bi is typically within about 10% of the measured edge of absorption."]}, "run_times": {"this_property": ["r²SCAN DFPT Γ-point phonons, permittivity and Born charges with their ground state (24 atoms, 32 k-points, further k-points of its own for the field's response): 92 s on 16 vCPUs (Intel Xeon)."]}}